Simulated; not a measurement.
{"formula": "Cr3Co", "space_group": "Pm-3n", "property": "surface energy and work function", "of": {"face": "(1 1 1)", "termination": "half a plane of Cr, with Co at 0.65 Å beneath it as cut"}, "method": {"name": "r²SCAN on a slab", "program": "dft", "known_error": "In our r²SCAN tests on four faces of Fe and Ni, work functions were 0.25 to 1.0 eV too low, and Fe's mean surface energy matched measurement; other magnets' are untested."}, "notes": ["The slab was started in the crystal's magnetic order, and no other was tried at the face.", "The surface stress is rough: in our test on one face of a metal, it went from 0.8 to 1.9 N/m with the mesh and the thickness.", "The moments are sizes, for each element's outermost atoms, however deep those lie. Each is within a sphere whose radius is about 0.4 of its atom's shortest bond, so a change in that bond at the face changes the value by that alone.", "The cut leaves half of one plane on each side, and a face that ends in a whole plane can have very different values.", "The cut breaks 42.0 Cr–Cr (2.27 to 2.82 Å) and 33.6 Cr–Co (2.53 to 2.56 Å) bonds per nm², for the two new faces together.", "The slab is bare and stoichiometric. A learned potential (PET-OMat) chose its cut and starting positions, from which r²SCAN relaxed it. A reconstruction may have been missed, and no other thickness was tried.", "The remaining notes are on the crystal's structure and ground state.", "r²SCAN puts the magnetic metals Cr, Fe and Co too low in energy beside many of their compounds, so one that has been made can seem unstable, most of all where that element is among its competing phases.", "r²SCAN can give a metal moments that are too large, or that the real one lacks, and can choose the wrong order."], "caution": "The crystal's structure or ground state is in some doubt; see the notes after the results.", "values": {"surface_energy_J_per_m2": 2.59, "work_function_eV": 3.96, "tensile_surface_stress_averaged_over_directions_N_per_m": -0.4, "outer_atoms_move_out_from_slab_middle_A": {"Cr": 0.17}, "moment_within_spheres_of_topmost_atoms_μB": {"Cr": 3.39, "Co": 1.51}, "their_moment_within_spheres_in_the_crystal_μB": {"Cr": 1.73, "Co": 0.99}}, "structure": {"cell": {"a": 4.545}, "sites": [["Cr", "6c", 0.25, 0, 0.5], ["Co", "2a", 0, 0, 0]], "relaxed_in": "r²SCAN", "starting_structure": "a calculated one from the Alexandria database", "slab": {"atoms": 64, "thickness_A": 10.5, "surface_cell": {"a": 6.45, "b": 11.08, "gamma": 90.0}}}, "ground_state": {"method": "r²SCAN", "program": "dft", "energy_above_hull_meV_per_atom": 252, "magnetic_order": "ferrimagnetic", "kind_of_order_is_decided_in_this_method": false}, "notes_on_the_results": {"notes": ["Another cut of this face gives 2.53 J/m², as the mean of its two sides.", "Another cut of this face gives 2.55 J/m², as the mean of its two sides.", "The remaining notes are on the crystal's structure and ground state.", "The magnetic order is undecided, since the lowest states are too close to rank with confidence.", "In its magnetic order, a distortion strains the crystal by up to 0.6% and shifts atoms by up to 0.02 Å, which is averaged out in the structure that is given."]}, "run_times": {"this_property": ["The learned potential PET-OMat, first guess at the structure, which DFT may not use (16 atoms): 9 s on 4 vCPUs (AMD EPYC).", "The learned potential PET-OMat, screening and relaxations of candidate slabs, 4 runs (at most 96 atoms): from 50 s (1 face) to 4.5 min (5 faces) on 16 vCPUs (AMD EPYC), summing to 10 min.", "r²SCAN relaxation in a fixed cell, with its SCF unconverged, 2 runs (spin-polarised, cell with vacuum): 54 min (48 atoms, 36 k-points) and 93 min (64 atoms, 24 k-points) on 16 vCPUs (AMD EPYC).", "r²SCAN relaxation in a fixed cell, 2 runs (spin-polarised, cell with vacuum): 3.0 h (48 atoms, 36 k-points, 7 steps) and 3.5 h (64 atoms, 24 k-points, 6 steps) on 32 vCPUs (AMD EPYC).", "r²SCAN relaxation in a fixed cell, 5 runs (spin-polarised, cell with vacuum): from 35 min (32 atoms, 36 k-points, 7 steps) to 4.1 h (64 atoms, 24 k-points, 8 steps) on 16 vCPUs, summing to 12 h.", "r²SCAN single point, 5 runs (spin-polarised, cell with vacuum): from 32 min to 68 min (both of those: 64 atoms, 54 k-points) on 32 vCPUs, summing to 4.3 h.", "r²SCAN single point, 6 runs (spin-polarised): from 8.6 min (16 atoms, 1,053 k-points) to 3.6 h (64 atoms, 45 k-points, cell with vacuum) on 16 vCPUs (AMD EPYC), summing to 7.2 h.", "r²SCAN relaxation in a fixed cell, unfinished (96 atoms, 18 k-points, spin-polarised, cell with vacuum): 5.1 h on 16 vCPUs (AMD EPYC).", "r²SCAN single point, with its SCF unconverged, 2 runs (spin-polarised, cell with vacuum): 60 min (32 atoms, 81 k-points) and 97 min (64 atoms, 45 k-points) on 16 vCPUs (AMD EPYC).", "r²SCAN single point, out of memory (64 atoms, 45 k-points, spin-polarised, cell with vacuum): 9 s on 32 vCPUs (Intel Xeon).", "Together these used 816 vCPU-hours.", "These runs were for 8 cuts of its faces together."]}}